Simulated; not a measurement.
{"material": "amorphous SiO₂/largely crystalline HfO₂ with an oxide layer of Sr, at 10.9×10¹⁴ cations/cm²", "family": "thinner and thicker dipole layers between amorphous silica and largely crystalline hafnia", "design": {"dopant": "Sr", "codopant": null, "share": 50, "cations": 12}, "added_cations_1e14_per_cm2": {"Sr": 10.88}, "method": "Learned potentials made this structure. NEP89 quenched the two films, and PET-MAD relaxed them, and then, with every mass set to 25 u, melted the middle of the stack at 5000 K, held it at 3200 K for 4.5 ps, cooled it to 1400 K in 9 ps and then to 100 K, and relaxed it. r²SCAN at 500 eV (PAW, Γ point, dipole correction) then relaxed it for up to 12 steps, towards 0.12 eV/Å. Atoms tagged 0 stayed where the potentials put them, and those tagged 2 moved as one body. The undoped stacks' and crystalline oxides' values were calculated beforehand in the DFT code, with the same PAW files. A threshold shift is the vacuum step of a blank, which is the same stack with a layer of HfO₂, less this stack's. The blank's layer has as many cations as this one. What HSE06 adds to the blank is taken from a blank with eight. No cell was tested for whether bonds still join the silica to the hafnia.", "check_against_measurements": "At this dose the method failed its check. With La, Al and Y, mean shifts from the blank were 0.37 V off, where predicting no shift gives 0.29, though the three came out in the measured order. From the stack with no layer, which wasn't the check's zero, they were 0.20 V off. The measured values were interpolated or scaled from other doses, and the other elements and quantities are unchecked at this one. Measured with Sr alone, in other stacks: the most negative of five caps of unknown dose (Kirsch et al., Applied Physics Letters, 2008), whose shifts were 0.25 to 0.6 V in size (Sivasubramani et al., VLSI Symposium 2007).", "limits": "There is no silicon channel, gate metal or fixed charge, and the layer was put at the interface by hand. The potentials have no explicit long-range electrostatics. PET-MAD's energies favour large dipoles more than r²SCAN's do, so it probably exaggerates differences between layers. The slab's free faces can set its gap. The melt's height is fixed by an assumed volume for each oxide, which the added thickness mostly repeats.", "note": "This is one small glass. Its step scatters from glass to glass by 0.6 to 1.2 V, depending on the layer, so only the mean of many is a prediction. A state's shares are as the DFT code divides it among the atoms, and another division would give other shares.", "zero_of_the_shifts": "The blank only adds HfO₂ to HfO₂, which should shift nothing, yet its vacuum step lies 0.41 ± 0.05 V from that of the stack with no layer, for an unknown cause. So the zero of these shifts is unsure by about that much, and those from the blank were mostly more negative than the measured ones.", "threshold_shift_of_all_cells_V": {"mean": -1.608, "standard_error": 0.092, "cells": 128, "mean_from_the_stack_with_no_layer": -1.198}, "r2SCAN": {"vacuum_step_hafnia_less_silica_eV": 1.052, "slab_gap_eV": 2.84, "highest_filled_state_shares": {"O": 0.95, "Si": 0.0, "Hf": 0.04, "Sr": 0.0}, "lowest_empty_state_shares": {"O": 0.5, "Si": 0.05, "Hf": 0.02, "Sr": 0.42}, "threshold_shift_V": -2.081, "largest_force_left_eV_per_angstrom": 0.096, "dopants": {"Sr": {"effective_coordination_number": 5.01, "oxygen_bond_angstrom": 2.504, "share_of_its_oxygens_on_Si": 0.49, "share_of_its_oxygens_on_Hf": 0.57}}, "Si_O_Si_bridges": 41, "oxygens_on_one_Si": 14, "O_O_bonds": 0}, "structure_from_the_learned_potentials": {"cell_angstrom": [10.5, 10.5, 31.0], "elements": "O Si O Si O O Si Si O Si O Si O O O O Si O O O O Si Si O O O Si O O O O O Si O O O O Si O O O O Si O O Si Si Si O O O Si O O Si O O O O O O Si Si O O O O O Si Si Si Si O Hf O O Hf O O O Hf Hf O O O Hf O Hf O Hf O O Hf O O O O Hf O O O O O Hf Hf O O Hf Hf O O Hf Hf O Hf O O Hf O O O O O O O O Hf O Hf O Hf O O O O O O Hf O O O Hf Hf Hf Sr O Sr O O Sr Sr O Sr Sr Sr O O O O Sr Sr O Sr Sr Sr O O O", "tags": "001110000111110001010111100110010101011101101011111100110110000000000011112222222112121111212222121111112121222222222121111222211122121211112111111111111111111111111111", "positions_angstrom": [[10.264, 2.8, 5.744], [2.263, 7.018, 7.288], [3.644, 4.199, 17.937], [5.77, 10.003, 12.926], [4.085, 8.856, 10.2], [3.798, 2.827, 8.533], [10.419, 5.594, 7.784], [8.931, 3.667, 6.253], [3.517, 6.931, 6.285], [3.683, 5.032, 11.93], [4.184, 1.048, 10.348], [4.264, 2.646, 10.053], [7.626, 4.069, 11.988], [4.233, 9.72, 13.265], [2.628, 7.058, 8.869], [5.298, 7.05, 8.109], [6.586, 6.3, 8.701], [6.743, 8.936, 13.653], [7.691, 7.498, 8.766], [9.075, 6.652, 11.058], [1.378, 5.684, 7.105], [2.247, 5.765, 14.624], [6.298, 1.834, 14.833], [9.396, 2.388, 10.272], [0.335, 0.337, 11.316], [4.754, 1.205, 6.592], [3.985, 2.627, 6.929], [6.116, 10.025, 11.291], [1.638, 0.174, 15.293], [5.816, 10.239, 8.562], [1.142, 0.468, 6.374], [4.959, 2.591, 15.358], [9.658, 3.0, 8.814], [7.416, 3.06, 14.531], [2.437, 2.69, 6.38], [0.922, 2.825, 12.094], [10.167, 6.987, 8.56], [6.322, 4.411, 11.144], [5.8, 3.126, 10.329], [6.116, 1.053, 13.431], [7.506, 3.908, 5.466], [1.562, 8.518, 10.899], [5.075, 10.171, 10.079], [3.308, 9.922, 7.684], [9.361, 4.545, 13.744], [5.055, 7.336, 6.522], [0.464, 9.618, 10.237], [9.062, 7.478, 9.69], [6.438, 5.697, 10.187], [9.077, 1.953, 12.768], [9.493, 9.008, 10.059], [2.26, 3.33, 18.073], [1.452, 8.335, 6.78], [1.031, 9.946, 8.781], [2.92, 7.758, 10.283], [3.403, 3.744, 10.951], [5.306, 8.948, 6.298], [3.184, 6.463, 11.287], [5.271, 4.996, 12.272], [5.923, 6.235, 5.656], [10.247, 4.506, 8.966], [1.723, 9.815, 7.359], [6.281, 4.722, 6.228], [6.855, 5.044, 7.717], [4.933, 3.802, 6.3], [8.547, 2.899, 7.636], [9.44, 5.187, 6.563], [0.447, 2.175, 8.229], [0.943, 2.064, 6.659], [4.836, 10.209, 7.257], [10.257, 1.878, 11.603], [8.402, 3.357, 13.252], [9.313, 5.451, 19.805], [0.519, 9.297, 20.038], [0.569, 6.435, 25.47], [0.564, 8.877, 25.532], [9.319, 2.489, 25.109], [2.315, 6.484, 23.511], [4.065, 6.434, 25.468], [2.316, 1.237, 23.527], [2.315, 7.73, 25.1], [4.117, 4.17, 20.237], [1.428, 4.646, 15.46], [9.316, 9.209, 23.718], [5.772, 5.392, 19.826], [5.818, 2.489, 25.109], [4.063, 7.748, 21.536], [5.788, 1.484, 21.401], [7.544, 9.286, 17.946], [2.303, 6.824, 21.408], [5.813, 6.488, 23.511], [2.329, 2.856, 19.651], [0.568, 5.072, 23.993], [2.316, 3.955, 23.712], [7.567, 8.877, 25.534], [0.567, 3.634, 25.528], [7.536, 2.61, 21.504], [9.316, 7.733, 25.102], [9.326, 2.885, 19.767], [4.122, 5.292, 21.889], [6.024, 0.289, 19.797], [7.347, 6.499, 15.762], [0.857, 4.172, 18.049], [9.289, 6.779, 21.424], [4.066, 10.324, 24.01], [0.601, 0.063, 21.794], [9.319, 6.485, 23.515], [0.439, 4.123, 20.219], [7.568, 10.325, 24.012], [5.818, 3.96, 23.714], [7.568, 1.192, 25.486], [2.317, 2.487, 25.11], [0.566, 10.324, 24.01], [9.32, 3.955, 23.71], [7.57, 5.071, 23.991], [0.57, 1.19, 25.486], [4.064, 8.875, 25.53], [9.291, 1.502, 21.38], [4.068, 1.189, 25.485], [7.579, 0.112, 21.87], [4.018, 0.163, 21.838], [6.124, 7.947, 19.702], [0.604, 2.604, 21.566], [5.818, 9.213, 23.722], [7.57, 3.634, 25.524], [5.817, 1.241, 23.527], [5.816, 7.731, 25.1], [0.484, 5.343, 21.854], [7.548, 9.365, 20.133], [9.29, 0.174, 19.844], [4.066, 5.071, 23.993], [2.315, 9.21, 23.719], [7.576, 5.331, 21.757], [9.317, 1.236, 23.529], [7.589, 7.917, 21.708], [7.565, 6.437, 25.464], [2.051, 7.958, 19.611], [2.319, 1.364, 21.35], [0.547, 7.898, 21.631], [5.72, 2.884, 19.744], [4.066, 3.632, 25.526], [7.533, 4.044, 19.956], [2.077, 0.019, 17.207], [5.853, 6.766, 21.38], [2.04, 9.11, 13.539], [3.995, 2.633, 21.554], [4.109, 9.282, 19.768], [7.526, 4.241, 17.882], [2.081, 0.256, 19.596], [2.154, 6.414, 17.772], [7.768, 6.833, 13.347], [3.444, 6.382, 15.53], [2.426, 2.447, 14.53], [5.553, 4.86, 16.283], [7.826, 6.87, 18.181], [2.876, 4.815, 13.31], [2.315, 5.357, 19.995], [1.295, 6.824, 13.859], [2.33, 2.057, 17.094], [6.02, 8.938, 16.026], [5.245, 1.544, 17.788], [3.912, 9.834, 17.272], [9.368, 4.514, 16.219], [0.403, 5.262, 11.935], [9.005, 0.414, 17.454], [9.279, 8.112, 19.797], [0.505, 9.49, 17.836], [6.88, 0.906, 16.024]]}, "structure_after_r2SCAN": {"cell_angstrom": [10.5, 10.5, 31.0], "elements": "O Si O Si O O Si Si O Si O Si O O O O Si O O O O Si Si O O O Si O O O O O Si O O O O Si O O O O Si O O Si Si Si O O O Si O O Si O O O O O O Si Si O O O O O Si Si Si Si O Hf O O Hf O O O Hf Hf O O O Hf O Hf O Hf O O Hf O O O O Hf O O O O O Hf Hf O O Hf Hf O O Hf Hf O Hf O O Hf O O O O O O O O Hf O Hf O Hf O O O O O O Hf O O O Hf Hf Hf Sr O Sr O O Sr Sr O Sr Sr Sr O O O O Sr Sr O Sr Sr Sr O O O", "tags": "001110000111110001010111100110010101011101101011111100110110000000000011112222222112121111212222121111112121222222222121111222211122121211112111111111111111111111111111", "positions_angstrom": [[10.264, 2.8, 5.744], [2.263, 7.018, 7.288], [3.281, 4.186, 17.502], [6.03, 9.992, 12.813], [4.093, 8.874, 10.179], [3.798, 2.827, 8.533], [10.419, 5.594, 7.784], [8.931, 3.667, 6.253], [3.517, 6.931, 6.285], [3.66, 5.022, 11.856], [4.222, 1.035, 10.359], [4.274, 2.632, 10.048], [7.653, 4.029, 11.857], [4.586, 9.471, 13.315], [2.628, 7.058, 8.869], [5.298, 7.05, 8.109], [6.586, 6.3, 8.701], [7.173, 9.154, 13.557], [7.691, 7.498, 8.766], [9.018, 6.604, 11.005], [1.378, 5.684, 7.105], [1.965, 5.832, 14.342], [6.07, 1.862, 14.517], [9.353, 2.371, 10.242], [0.3, 0.335, 11.27], [4.754, 1.205, 6.592], [3.985, 2.627, 6.929], [6.234, 9.933, 11.167], [1.389, 0.149, 14.887], [5.816, 10.239, 8.562], [1.142, 0.468, 6.374], [4.691, 2.616, 14.899], [9.658, 3.0, 8.814], [7.256, 3.054, 14.375], [2.437, 2.69, 6.38], [0.871, 2.793, 12.013], [10.167, 6.987, 8.56], [6.301, 4.413, 11.13], [5.794, 3.138, 10.279], [6.077, 1.131, 13.074], [7.506, 3.908, 5.466], [1.594, 8.528, 10.889], [5.106, 10.158, 10.071], [3.308, 9.922, 7.684], [9.302, 4.481, 13.705], [5.055, 7.336, 6.522], [0.478, 9.6, 10.245], [9.053, 7.477, 9.684], [6.384, 5.701, 10.171], [9.03, 1.919, 12.737], [9.51, 8.983, 10.066], [1.905, 3.315, 17.64], [1.452, 8.335, 6.78], [1.031, 9.946, 8.781], [2.939, 7.774, 10.272], [3.371, 3.724, 10.895], [5.306, 8.948, 6.298], [3.272, 6.49, 11.236], [5.224, 4.91, 12.262], [5.923, 6.235, 5.656], [10.247, 4.506, 8.966], [1.723, 9.815, 7.359], [6.281, 4.722, 6.228], [6.855, 5.044, 7.717], [4.933, 3.802, 6.3], [8.547, 2.899, 7.636], [9.44, 5.187, 6.563], [0.447, 2.175, 8.229], [0.943, 2.064, 6.659], [4.836, 10.209, 7.257], [10.196, 1.832, 11.577], [8.33, 3.334, 13.177], [8.905, 5.395, 19.287], [0.091, 9.236, 19.582], [0.143, 6.381, 24.987], [0.138, 8.822, 25.048], [8.892, 2.435, 24.626], [1.888, 6.43, 23.028], [3.638, 6.38, 24.985], [1.889, 1.182, 23.044], [1.888, 7.676, 24.617], [3.707, 4.129, 19.795], [1.311, 4.711, 15.263], [8.889, 9.155, 23.235], [5.362, 5.353, 19.364], [5.391, 2.434, 24.626], [3.645, 7.716, 21.083], [5.358, 1.426, 20.943], [7.153, 9.176, 17.492], [1.887, 6.787, 20.956], [5.386, 6.434, 23.028], [1.956, 2.82, 19.207], [0.142, 5.017, 23.51], [1.889, 3.9, 23.229], [7.14, 8.823, 25.05], [0.14, 3.579, 25.045], [7.126, 2.546, 21.054], [8.889, 7.678, 24.619], [8.902, 2.846, 19.294], [3.704, 5.267, 21.414], [5.612, 0.244, 19.314], [7.014, 6.498, 15.438], [0.476, 4.104, 17.632], [8.875, 6.727, 20.95], [3.64, 10.269, 23.526], [0.174, 0.018, 21.294], [8.892, 6.43, 23.031], [0.026, 4.071, 19.774], [7.141, 10.27, 23.529], [5.391, 3.905, 23.231], [7.141, 1.137, 25.003], [1.89, 2.432, 24.626], [0.14, 10.269, 23.527], [8.893, 3.9, 23.227], [7.143, 5.017, 23.508], [0.143, 1.135, 25.003], [3.638, 8.821, 25.047], [8.879, 1.434, 20.895], [3.641, 1.135, 25.002], [7.172, 0.055, 21.377], [3.595, 0.122, 21.339], [5.676, 7.913, 19.232], [0.186, 2.553, 21.092], [5.391, 9.159, 23.239], [7.143, 3.58, 25.041], [5.39, 1.186, 23.044], [5.389, 7.677, 24.617], [0.047, 5.302, 21.373], [7.131, 9.321, 19.657], [8.878, 0.128, 19.322], [3.639, 5.016, 23.51], [1.889, 9.155, 23.236], [7.169, 5.272, 21.272], [8.89, 1.181, 23.045], [7.168, 7.858, 21.216], [7.138, 6.382, 24.981], [1.65, 7.935, 19.184], [1.909, 1.329, 20.885], [0.117, 7.859, 21.172], [5.298, 2.834, 19.331], [3.639, 3.578, 25.042], [7.1, 3.971, 19.557], [1.702, -0.03, 16.844], [5.416, 6.727, 20.92], [2.331, 8.878, 13.665], [3.571, 2.598, 21.119], [3.698, 9.24, 19.322], [7.002, 4.123, 17.458], [1.655, 0.229, 19.086], [1.768, 6.427, 17.374], [8.268, 7.056, 13.482], [3.086, 6.728, 15.104], [2.158, 2.452, 14.24], [5.243, 4.851, 15.862], [7.337, 6.783, 17.823], [2.722, 4.857, 13.144], [1.894, 5.319, 19.543], [0.929, 6.771, 13.521], [1.992, 2.021, 16.692], [5.647, 8.824, 15.632], [4.858, 1.533, 17.374], [3.504, 9.74, 16.81], [8.985, 4.31, 16.205], [0.274, 5.147, 11.759], [8.634, 0.208, 16.89], [8.873, 8.061, 19.328], [0.146, 9.341, 17.326], [6.506, 0.875, 15.704]]}, "run_times": ["melt and quench of 2 cells with the learned potential PET-MAD, 64 runs (168 atoms): 3,206 to 5,577 s each on 4 vCPUs (AMD EPYC, Intel Xeon).", "r²SCAN relaxation, 128 runs (168 atoms): 98 to 1,326 s each on 16 vCPUs (AMD EPYC, Intel Xeon).", "HSE06 single point, 4 runs (168 atoms): 426 to 1,154 s each on 16 vCPUs (AMD EPYC, Intel Xeon)."]}